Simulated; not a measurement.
{"formula": "La2YMgC", "space_group": "P4/mmm", "property": "orbital make-up of the electronic states", "method": {"name": "r²SCAN, with Löwdin's projections of the states", "program": "our DFT code", "known_error": "In our tests on 61 crystals, our DFT code and VASP agreed within 0.05 eV on a centre and 1 point on a share nine times in ten, but another choice of orbitals often changes a share by 10 to 60% of itself, and typically moves a centre by 0.1 eV, or by 0.3 for an early metal's d and 0.7 for a metal's p."}, "notes": ["Our DFT code projects the states on free atoms' orbitals, made orthogonal by Löwdin's method, and our own script averages over energy, so counts and shares are approximate.", "A shell's centre is the mean energy of the middle 80% of its filled states, over all its element's atoms, and its marks are the means around their 10% and 90% points. Its count includes its share of the bonds, so a formally empty shell has one too.", "Energies are from the Fermi level, and states are counted down to −12 eV, or −17 for La 5d, Y 4d and C 2p. A shell may have gaps between its marks, so its centre is a mean and needn't be a level. Weight in a distant band can pull a mark far out, and the centre too.", "Densities of states are of both spins, and are converged to about 5%, except beside narrow peaks and in dips. Those at the Fermi level are averaged over about 0.1 eV, so beside a steep edge they take in its tail.", "The rest of the states lies in shells that aren't named, such as most elements' outer s, or in no orbital, as between the atoms. Most metals' empty p shells aren't projected on, so their neighbours' counts and shares take in part of that weight.", "The d shells of La and Y are wide enough to take in part of the neighbours' states, so their weight in the filled states and at the Fermi level can be too high.", "The f shell of La is empty in the free atom, so its count is mixed in from other states, and its weight in the filled states and at the Fermi level depends much on the projection."], "values": {"filled_shells": {"La 5d": {"electrons_per_atom": 2.3, "centre_eV": -1.25, "lower_mark_eV": null, "upper_mark_eV": -0.2}, "La 4f": {"electrons_per_atom": 0.1, "centre_eV": -1.04, "lower_mark_eV": -3.6, "upper_mark_eV": -0.2}, "Y 4d": {"electrons_per_atom": 1.9, "centre_eV": null, "lower_mark_eV": null, "upper_mark_eV": -0.2}, "C 2p": {"electrons_per_atom": 3.3, "centre_eV": -1.66, "lower_mark_eV": -2.9, "upper_mark_eV": -0.6}}, "states_at_the_fermi_level_per_eV_per_atom": 0.87, "mean_states_per_eV_per_atom_in_ranges_from_the_fermi_level": {"−1.5 to 0 eV": 0.95, "−0.3 to 0 eV": 0.87, "0 to 0.3 eV": 0.84, "0 to 1.5 eV": 0.72}, "shares_at_the_fermi_level_percent": {"La 5d": 51, "Y 4d": 17, "C 2p": 8, "La 4f": 4, "the rest": 19}, "states_at_the_fermi_level_per_eV_per_atom_of_its_element": {"La 5d": 1.12, "La 4f": 0.084, "Y 4d": 0.75, "C 2p": 0.36}}, "structure": {"cell": {"a": 5.365, "c": 4.916}, "sites": [["La", "2e", 0, 0.5, 0.5], ["Y", "1a", 0, 0, 0], ["Mg", "1c", 0.5, 0.5, 0], ["C", "1b", 0, 0, 0.5]], "relaxed_in": "r²SCAN", "starting_structure": "a calculated one from the Alexandria database"}, "ground_state": {"method": "r²SCAN", "program": "our DFT code", "energy_above_hull_meV_per_atom": 70, "magnetic_order": "none"}, "notes_on_the_results": {"notes": ["Part of Y 4d lies far down, among the s bands, which pull its lower mark down to −5.9 eV, and can pull its centre too, which comes out at −1.29 eV, so neither is given as a value.", "Part of La 5d lies far down, among the s bands, which pull its lower mark down to −4.5 eV, so that isn't given as a value.", "Within 1.5 eV of the Fermi level the density of states, per eV and atom and averaged over about 0.1 eV, is highest (1.43) at −0.55 eV. It stays above half of that from −1.13 to +0.33 eV. Within 1.5 eV of the Fermi level it is lowest (0.48) at the lower end of that range."]}, "run_times": {"this_property": ["Our DFT code, r²SCAN single point with density of states (5 atoms, 7×7×7 k-mesh, 2,016-point k-mesh for the density of states): 27 s on 4 vCPUs (AMD EPYC)."]}}